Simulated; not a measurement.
{"formula": "NiPd3Au2", "space_group": "Cmmm", "property": "magnetic ground state among collinear orders", "method": {"name": "r²SCAN", "program": "dft", "known_error": "On metals of V to Ni other than oxides and halides in our tests, it told rightly whether a magnet has a net moment or is an antiferromagnet in 82 of 96, made strong magnets' net moments 14% too large on average, and gave moments to 13 of 22 that have no magnetic order. Its competing phases and elements may have used any of our builds. Put on one zero, their energies agreed within 0.13 meV per atom in nine of ten, but about one magnetic run in fifty ended in another state."}, "notes": ["The moments are spins alone, and a site's is that within a sphere whose radius is about 0.4 of its atom's shortest bond.", "A label such as Pd1 counts that element's sites, in the structure's order.", "The values with spin–orbit coupling rest on a further run, with no atom moved and the spins started along c. All the others leave it out.", "Plain r²SCAN's moments in the antiferromagnetic metals that we tested were about right where the measured ones are large, but 1 to 2 μB too high where those are about 2 μB or less. Plain r²SCAN also gives moments, small or large, to many metals that have no magnetic order."], "caution": "Some of these results are doubtful; see the notes after them.", "structure": {"cell": {"a": 3.997, "b": 12.047, "c": 7.595}, "sites": [["Ni", "4i", 0, 0.1661, 0], ["Pd", "4k", 0, 0, 0.2405], ["Pd", "8n", 0, 0.3289, 0.2286], ["Au", "2b", 0.5, 0, 0], ["Au", "2c", 0.5, 0, 0.5], ["Au", "4j", 0, 0.1675, 0.5]], "relaxed_in": "r²SCAN", "starting_structure": "a calculated one from the Alexandria database"}, "values": {"magnetic_order": "antiferromagnetic", "kind_of_order_is_decided_in_this_method": false, "net_moment_μB_per_formula_unit": 0.0, "site_moments_μB": {"Ni": [1.21, -1.21], "Pd1": [0.12, -0.12], "Pd2": [0.2, -0.2, 0.17, -0.17], "Au1": [0.04, -0.04]}, "with_spin_orbit": {"sizes_of_spin_moments_μB": {"Ni": 1.21, "Pd": 0.16}}, "without_it_on_the_same_k_points": {"sizes_of_spin_moments_μB": {"Ni": 1.22, "Pd": 0.16}}, "list_of_orders": [{"order": "parallel spins", "energy_meV_per_magnetic_atom": 0}, {"order": "the ground state's order (spins opposed in none of the Ni–Ni pairs at 2.84 Å, none at 4.00 Å and all at 7.60 Å)", "energy_meV_per_magnetic_atom": 1.4}, {"order": "spins opposed in none of the Ni–Ni pairs at 2.84 Å, 1/3 at 4.00 Å and all at 7.60 Å", "energy_meV_per_magnetic_atom": 18.7}, {"order": "spins opposed in all of the Ni–Ni pairs at 2.84 Å, none at 4.00 Å and none at 7.60 Å", "energy_meV_per_magnetic_atom": 19.7}]}, "ground_state": {"method": "r²SCAN", "program": "dft", "energy_above_hull_meV_per_atom": 35}, "notes_on_the_results": {"notes": ["By their coarse meshes of k-points, the list's energies can be several meV off.", "The magnetic order is undecided, since the lowest states are too close to rank with confidence. One of them has a net moment of 1.6 μB per formula unit, and the values are for another. Spins are parallel out to 6.35 Å, and opposed in all of the Ni–Ni pairs at 7.60 Å and in none at 7.99 Å. The spins form alternating (001) layers, 7.6 Å apart.", "This is the lowest state found from 14 collinear starts. The list's distances and energies, per Ni, are from rougher runs with fewer k-points, on the structure relaxed from parallel spins. With the two compared states relaxed and with the full k-points, this state lies 0.8 meV per Ni below parallel spins. The list leaves out further states, from +26 up.", "In its magnetic order, a distortion strains the crystal by up to 0.3% and shifts atoms by up to 0.03 Å, which is averaged out in the structure that is given.", "The search for the ground state has two passes, and its times and messages cover both. That descent is used where it ends clearly lower. The competing phases had no such descent, so a magnetic one may have a lower state too, which would raise the crystal against it. Other runs, those with parallel spins too, may have ended in higher fillings of the orbitals with no warning, so the differences between the magnetic orders can be off either way.", "The filling of the orbitals can lower the symmetry, and so split sites and k-points that would be equivalent. The space group, polarity and names of k-points here are those of the structure with any slight distortion averaged out. To within 0.01 Å, the relaxed atoms themselves have the space group C2/m."]}}